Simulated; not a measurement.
{"formula": "Zr3NiCuAuAl3", "space_group": "P-6", "property": "Bader charges", "method": {"name": "r²SCAN, with Bader's analysis of the density", "program": "our DFT code", "known_error": "In our tests on over 100 crystals, our DFT code's and VASP's mean charges of an element differed by 0.01 e in the median, and by about 0.3 e at most, in perchlorates, where our DFT code's match a calculation with all the electrons."}, "notes": ["A Bader charge is not an oxidation state: in a salt it's usually smaller, and in an alloy it also counts how the atoms share the space.", "Our own script averages the atoms' charges, and gives any maximum of the density on a bond between two like atoms of a non-metal or metalloid to those atoms.", "Electrons between the atoms, as in an electride, count as an atom's unless the density has a maximum there.", "The values leave out spin–orbit coupling."], "structure": {"cell": {"a": 6.64, "c": 3.998}, "sites": [["Zr", "3j", 0.0114, 0.4104, 0], ["Ni", "1a", 0, 0, 0], ["Cu", "1d", "1/3", "2/3", 0.5], ["Au", "1f", "2/3", "1/3", 0.5], ["Al", "3k", 0.0048, 0.7628, 0.5]], "relaxed_in": "r²SCAN", "starting_structure": "a calculated one from the Open Quantum Materials Database"}, "values": {"mean_charges_e": {"Zr": 1.54, "Ni": -2.88, "Cu": -2.09, "Au": -2.86, "Al": 1.07}, "mean_basin_volumes_Å3": {"Zr": 14.7, "Ni": 24.5, "Cu": 21.9, "Au": 29.8, "Al": 10.8}}, "ground_state": {"method": "r²SCAN", "program": "our DFT code", "energy_above_hull_meV_per_atom": 2, "magnetic_order": "none"}, "run_times": {"this_property": ["Our DFT code, r²SCAN single point with Bader charges (9 atoms, 832 k-points): 60 s on 4 vCPUs (AMD EPYC)."]}}